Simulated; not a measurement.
{"formula": "Y6Pt2Se3S", "space_group": "C2/m", "property": "Bader charges", "method": {"name": "r²SCAN, with Bader's analysis of the density", "program": "our DFT code", "known_error": "In our tests on over 100 crystals, our DFT code's and VASP's mean charges of an element differed by 0.01 e in the median, and by about 0.3 e at most, in perchlorates, where our DFT code's match a calculation with all the electrons."}, "notes": ["A Bader charge is not an oxidation state: in a salt it's usually smaller, and in an alloy it also counts how the atoms share the space.", "Our own script averages the atoms' charges, and gives any maximum of the density on a bond between two like atoms of a non-metal or metalloid to those atoms.", "Electrons between the atoms, as in an electride, count as an atom's unless the density has a maximum there.", "The values leave out spin–orbit coupling."], "values": {"mean_charges_e": {"Y": 1.8, "Pt": -2.37, "Se": -1.5, "S": -1.57}, "mean_basin_volumes_Å3": {"Y": 15.6, "Pt": 35.0, "Se": 32.7, "S": 28.5}}, "structure": {"cell": {"a": 6.96, "b": 12.079, "c": 7.281, "beta": 108.48}, "sites": [["Y", "4i", 0.2375, 0, 0.2329], ["Y", "8j", 0.2473, 0.3301, 0.231], ["Pt", "4g", 0, 0.1672, 0], ["Se", "2c", 0, 0, 0.5], ["Se", "4h", 0, 0.3374, 0.5], ["S", "2b", 0, 0.5, 0]], "relaxed_in": "r²SCAN", "starting_structure": "a calculated one from the Alexandria database"}, "ground_state": {"method": "r²SCAN", "program": "our DFT code", "energy_above_hull_meV_per_atom": 28, "magnetic_order": "none"}, "run_times": {"this_property": ["Our DFT code, r²SCAN single point with Bader charges (12 atoms, 288 k-points): 23 s on 16 vCPUs (AMD EPYC)."]}}